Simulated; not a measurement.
{"molecule": "GeH3I", "what": "The cross section and rate for the ionisation of iodogermane by electrons, with its polarisability, in the gas", "formula": "H3GeI", "about": "Each species is calculated as one molecule in vacuum, in its lowest form found. Molecules are chosen to fill series, and some have never been made.", "series": ["The ions of MH3I, in the gas", "The ions of GeIX3, in the gas", "The ions of GeH3X, in the gas", "The ions of GeHₙI, in the gas", "The ions of GeH₄₋ₙIₙ, in the gas"], "method": {"structure": "The lowest form found of the neutral, a singlet, from starts that the learned potential OrbMol-v2 proposed. It was relaxed in ωB97X-D3(BJ), in PySCF.", "cross_section": "The binary-encounter-Bethe (BEB) model of Kim and Rudd (Phys. Rev. A 50, 3954), a formula with no fitted constant, on the binding and kinetic energies of Hartree–Fock orbitals from PySCF 2.15.1. Those are in def2-TZVP. The level with the largest share (93%) of the orbital that ωB97X-D3(BJ)'s ion lacks is moved to ωB97M-V's vertical ionisation energy, as is any that lies above that, and the others keep Hartree–Fock's energies, which are often too deep. The rates depend strongly on those levels, so they're rougher than the peak. It's the total over all the ions that a collision gives, but leaves out excitation followed by autoionisation. Orbitals of like energies are listed together. Atoms beyond Ne have that basis uncontracted, and SBKJC core potentials, after Huo and Kim (Chem. Phys. Lett. 319, 576). Ionisation from those cores is left out.", "on_G₀W₀'s_levels": "The same sum, on ωB97X-D3(BJ)'s orbitals in that basis, with their binding energies from PySCF's G₀W₀ (density-fitted, by analytic continuation), and with no level moved. Each estimates a band of the photoelectron spectrum, without spin–orbit coupling, though beyond about 20 eV a real band often breaks up into satellites. Levels that DFT puts deeper than 40 eV only keep DFT's energies, and are marked so. A level's make-up is Löwdin's, in the free atoms' orbitals.", "dipole_and_polarisability": "ωB97M-V without its VV10 term, in PySCF, with all electrons in x2c-TZVPPall and diffuse functions. The polarisability is the electronic part alone, from the dipole in small static fields."}, "checks_against_measurements": ["On 13 measured peak cross sections of main-group molecules (etchants, CO2 and halides of Si, Ga, Ge and Sn), BEB on Hartree–Fock's levels is off by a mean of 1.54 Å² (20.6%), and it misses the limits that were set beforehand (20% in values, 50% in their differences, and 85% of those with the right sign). Its mean signed error is -9.8%, and its largest is 3.71 Å². Its differences between related molecules are 38% off, and 10 of the 11 that are clearly not zero have the right sign. On those 13, BEB on G₀W₀'s levels is off by 22.7%, and misses the limits too. On 7 more (alcohols, oxides of nitrogen and C2H2), which are too few to judge, the two are off by 12.5% and 20.6%, or 16.1% and 19.5% with a rough value for SiMe4.", "The rates, and the cross sections away from the peak, aren't checked.", "On 240 measured photoelectron bands up to 20 eV, of 50 small closed-shell molecules with no metal (matched in order), G₀W₀ is off by a mean of 0.24 eV (1.6%) and at most 1.0 eV, which passes the limit of 3% that was set beforehand. On 58 measured first bands of closed shells, many with heavy atoms, G₀W₀ is off by a mean of 0.15 eV (1.3%) and at most 0.5 eV, which passes the limit of 3% that was set beforehand. Radicals' aren't checked.", "On 16 measured polarisabilities (of hydrides, halides, three metallocenes and OsO4), ωB97M-V is off by a mean of 0.31 Å³ (3.6%), which passes the limit of 6% that was set beforehand, as do its trends. It had no case like this one, so this counts as unchecked."], "vertical_ionisation_energy_eV": {"ωB97M-V": 9.5, "PBE0-D3(BJ)": 9.49, "r²SCAN-D4": 9.48, "B2GP-PLYP-D3(BJ)": 9.51, "CCSD(T)": 9.55}, "Hartree–Fock_orbitals_[binding_eV,kinetic_eV,electrons]": [[10.1, 13.3, 4, "moved to the ionisation energy"], [11.9, 13.5, 2], [13.7, 13.3, 4], [20.1, 10.0, 2], [24.6, 9.2, 2]], "BEB_cross_section_Å²": {"10 eV": 0.232, "12 eV": 1.18, "15 eV": 3.0, "20 eV": 5.65, "30 eV": 8.67, "50 eV": 10.3, "70 eV": 10.1, "100 eV": 9.15, "200 eV": 6.59, "500 eV": 3.58, "1000 eV": 2.1}, "its_peak": {"eV": 54, "Å²": 10.3}, "BEB_rate_coefficient_for_Maxwellian_electrons_m³_per_s": {"kT = 2 eV": {"value": 5.6e-16, "with_the_methods'_highest_and_lowest_ionisation_energies": [5.4e-16, 5.7e-16]}, "kT = 3 eV": {"value": 3.9e-15, "with_the_methods'_highest_and_lowest_ionisation_energies": [3.8e-15, 3.9e-15]}, "kT = 5 eV": {"value": 2.1e-14, "with_the_methods'_highest_and_lowest_ionisation_energies": [2.1e-14, 2.1e-14]}, "kT = 10 eV": {"value": 9.2e-14, "with_the_methods'_highest_and_lowest_ionisation_energies": [9.1e-14, 9.2e-14]}}, "on_G₀W₀'s_levels": {"G₀W₀_levels_[binding_eV,kinetic_eV,electrons,make-up]": [[9.9, 13.6, 4, "93% I 5p"], [11.7, 13.6, 2, "62% I 5p, 24% Ge 4p"], [13.1, 13.3, 4, "51% H 1s, 41% Ge 4p"], [18.6, 10.1, 2, "43% Ge 4s, 34% H 1s"], [21.6, 9.4, 2, "76% I 5s"]], "BEB_cross_section_Å²": {"10 eV": 0.0496, "12 eV": 0.941, "15 eV": 2.85, "20 eV": 5.59, "30 eV": 8.81, "50 eV": 10.5, "70 eV": 10.3, "100 eV": 9.34, "200 eV": 6.72, "500 eV": 3.65, "1000 eV": 2.15}, "its_peak": {"eV": 54, "Å²": 10.5}, "BEB_rate_coefficient_for_Maxwellian_electrons_m³_per_s": {"kT = 2 eV": 4.7e-16, "kT = 3 eV": 3.5e-15, "kT = 5 eV": 2.1e-14, "kT = 10 eV": 9.2e-14}, "agreement": "Its first level, at 9.88 eV, is 1% above ωB97M-V's vertical ionisation energy without its spin–orbit shift. Its peak is 2% above that on Hartree–Fock's levels, and its rate at kT = 3 eV is 9% below theirs."}, "in_ωB97M-V": {"dipole_moment_D": 1.67, "mean_polarisability_Å³": 10.1}, "atoms_in_ωB97X-D3(BJ)_Å": "Ge 0.000 0.000 0.000; H -1.454 -0.467 0.036; H 0.450 0.507 1.370; H 0.214 1.061 -1.078; I 1.407 -1.968 -0.590", "run_times": ["ωB97X-D3(BJ) relaxations of a neutral species, with its vibrations, and its single points in four functionals and with spin–orbit coupling, and its ions at that structure, its Hartree–Fock orbitals and its dipole in small fields, in PySCF (5 atoms): 124 s on 4 vCPUs (AMD EPYC).", "ωB97X-D3(BJ) single points of a neutral and its cation, with the neutral's Hartree–Fock orbitals and G0W0 levels, in PySCF (5 atoms): 30 s on 4 vCPUs (Intel Xeon)."]}